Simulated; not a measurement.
{"formula": "SiB6", "space_group": "Pm-3m", "property": "relaxed structure and ground state", "method": {"name": "PBEsol", "program": "dft", "in_general": "The crystal is relaxed with density functional theory in a plane-wave PAW code, using PBEsol, a GGA functional, with spin. DFT starts from a learned potential's guess (PET-MAD or PET-OMat) where that lies near the starting structure, and from the starting structure too where the guess goes far. A few collinear magnetic orders are tried wherever a moment survives, and the relaxation keeps the starting symmetry unless such an order lowers it. All this is at 0 K, for perfectly ordered crystals, without zero-point energy, spin–orbit coupling, a Hubbard U or long-range dispersion forces."}, "caution": "Some of these results are doubtful; see the notes after them.", "values": {"volume_Å3_per_atom": 9.94, "density_g_per_cm3": 2.22, "formation_energy_eV_per_atom": 0.473, "band_gap_eV": 0.07, "least_direct_gap_eV": 0.56, "magnetic_order": "none"}, "structure": {"cell": {"a": 4.112}, "sites": [["Si", "1a", 0, 0, 0], ["B", "6f", 0.2001, 0.5, 0.5]], "relaxed_in": "PBEsol", "starting_structure": "a calculated one from the Materials Project", "before_relaxation": {"space_group": "Pm-3m", "cell": {"a": 4.134}, "sites": [["Si", "1a", 0, 0, 0], ["B", "6f", 0.2, 0.5, 0.5]]}}, "notes_on_the_results": {"notes": ["Relaxed SiB₆: space group Pm-3m, 7 atoms in the primitive cell, 9.94 Å³ per atom, 2.22 g/cm³", "Neighbours: Si has 24 B at 3.02 Å. B has 5 B (1 at 1.65 and 4 at 1.74 Å).", "Formation energy: 0.473 eV per atom, from Si (space group Fd-3m) and α-rhombohedral B (space group R-3m).", "Magnetism: no moments survive from a start with parallel spins.", "Band gap (PBEsol): 0.07 eV, indirect, from X to M. The least direct gap is 0.56 eV, at X."], "on_the_method": {"caveats": ["This cubic structure comes from an early report, and calculations find it mechanically unstable. Real SiB₆ is a far larger, disordered orthorhombic crystal."]}}, "run_times": {"this_calculation": ["The learned potential PET-MAD, first guess at the structure, which DFT may not use (7 atoms): 17 s on 4 vCPUs (AMD EPYC).", "PBEsol single point, 3 runs (7 atoms): from 4 s (500 k-points, light settings) to 6 s (128 k-points, spin-polarised) on 4 vCPUs (Intel Xeon), summing to 15 s.", "PBEsol relaxation, 2 runs (7 atoms): 7 s (9×9×9 k-mesh, 5 steps) and 7 s (1,372 k-points, 4 steps) on 4 vCPUs (Intel Xeon).", "PBEsol single point with band energies, 3 runs (7 atoms, 686 k-points): from 5 s (bands at 7 k-points) to 7 s (bands at 119 k-points) on 4 vCPUs (Intel Xeon), summing to 18 s.", "Together these used 4.3 vCPU-minutes."]}}